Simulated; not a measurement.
{"formula": "MgAu2In", "space_group": "Fm-3m", "property": "Mössbauer parameters", "of": {"nucleus": "197Au"}, "method": {"name": "r²SCAN", "program": "dft", "known_error": "In our tests on ten salts, and no alloy, its splittings missed the measured ones by 0.4 mm/s on average, and by as much where they were small."}, "notes": ["The parameters are for atoms at rest. They are calculated with harder PAW data than usual. Velocities are for the γ ray of 77.3 keV.", "The line was fitted to shifts from −1.47 to +2.45 mm/s, so one outside that range may be further off.", "The values leave out spin–orbit coupling."], "caution": "The crystal's structure or ground state is in some doubt; see the notes after the results.", "structure": {"cell": {"a": 6.683}, "sites": [["Mg", "4a", 0, 0, 0], ["Au", "8c", 0.25, 0.25, 0.25], ["In", "4b", 0.5, 0.5, 0.5]], "relaxed_in": "r²SCAN", "starting_structure": "a calculated one from the Alexandria database"}, "values": {"sites": {"Au": {"isomer_shift_mm_per_s": null, "quadrupole_splitting_mm_per_s": 0}}}, "ground_state": {"method": "r²SCAN", "program": "dft", "energy_above_hull_meV_per_atom": 40, "magnetic_order": "none"}, "notes_on_the_results": {"notes": ["At Au the isomer shift comes out as +3.43 mm/s.", "By Löwdin's projections, Au's d orbitals hold 9.75 electrons. These counts move charge from anions to cations, so they compare only between sites with like neighbours, and to about 0.03 electron.", "The isomer shift is against a source in Pt, from the density at the nucleus by a straight line that is fitted to the measured shifts of 12 sites. It misses those by nearly a fifth of their range, so the shift isn't given as a value.", "The remaining notes are on the crystal's structure and ground state.", "Another structure of this formula, one built by analogy with a form of MgAu₂Ga, in space group P6_3/mmc, lies 10 meV per atom below the crystal."]}, "run_times": {"this_property": ["r²SCAN single point with electric field gradients, 2 runs (4 atoms, 800 eV cutoff): 34 s (17×17×17 k-mesh) and 69 s (24×24×24 k-mesh) on 4 vCPUs (Intel Xeon).", "r²SCAN single point (4 atoms, 14×14×14 k-mesh): 18 s on 4 vCPUs (Intel Xeon).", "Together these used 8.1 vCPU-minutes."]}}